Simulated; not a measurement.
{"formula": "Cd2SnSiP4", "space_group": "I-4", "property": "Pockels effect", "method": {"name": "r²SCAN perturbation theory for χ⁽²⁾, the Raman tensors, the Born charges and the vibrations at Γ, in a clamped cell at 0 K and at low optical frequency", "program": "The DFT code, with our own scripts for combining those by Veithen, Gonze and Ghosez's formula", "known_error": "In our tests on ten bulk crystals with gaps over 1.5 eV in r²SCAN, a main entry was typically 16% from the measured one and 0.6 to 1.3 times it, but three or four times off against films of AlN and GaN, and other entries were rougher."}, "notes": ["r is in Voigt's notation, with x, y and z along a, b and c. Symmetry gives the entries that aren't listed, and all change sign in the inverted crystal.", "Each largest value is over all polarisations of the light and directions of the field. The field's sense, which isn't given, is the one that makes r positive, and its parts' signs follow that.", "A field E changes the refractive index n by −n³rE/2.", "The values leave out spin–orbit coupling.", "The remaining notes are on the crystal's structure and ground state.", "The gap in r²SCAN is typically 20 to 30% too narrow, by our tests."], "values": {"largest_r_pm_per_V": 4.41, "largest_n3r_pm_per_V": 141, "largest_n3r_over_the_permittivity_along_the_field_pm_per_V": 11.0, "of_the_largest_r": {"light_polarised": "at θ = 54° from z and φ = −39° from x", "field": "at θ = 56° from z and φ = −38° from x", "electrons_part_pm_per_V": 4.4, "ions_part_pm_per_V": 0.01, "clamped_permittivity_along_the_field": 12.9, "vibrations_that_give_most": [{"frequency_cm-1": 197, "part_pm_per_V": 0.21, "kinetic_energy": "39% on P, 26% on Si, 24% on Cd and 11% on Sn"}, {"frequency_cm-1": 330, "part_pm_per_V": -0.19, "kinetic_energy": "82% on P and 14% on Sn"}, {"frequency_cm-1": 112, "part_pm_per_V": -0.09, "kinetic_energy": "44% on Sn, 40% on Cd and 11% on P"}]}, "r_pm_per_V": {"r41": -3.75, "r63": -3.66, "r51": 0.88, "r13": 0.78}, "electrons_parts_pm_per_V": {"r41": -3.69, "r63": -3.7, "r51": 0.94, "r13": 0.94}, "ions_parts_pm_per_V": {"r41": -0.06, "r63": 0.04, "r51": -0.06, "r13": -0.16}, "refractive_indices_for_light_polarised": {"across c": 3.175, "along c": 3.18}}, "structure": {"cell": {"a": 5.81, "c": 11.054}, "sites": [["Cd", "2a", 0, 0, 0], ["Cd", "2c", 0, 0.5, 0.25], ["Sn", "2b", 0, 0, 0.5], ["Si", "2d", 0, 0.5, 0.75], ["P", "8g", 0.2231, 0.2709, 0.6338]], "relaxed_in": "r²SCAN", "starting_structure": "a calculated one, made by putting other elements into a structure from the Materials Project or the Crystallography Open Database and relaxing it with the learned potential PET-OMat"}, "ground_state": {"method": "r²SCAN", "program": "dft", "energy_above_hull_meV_per_atom": 4, "magnetic_order": "none"}, "notes_on_the_results": {"notes": ["The electrons' response keeps r²SCAN's own gap, which is about 1.6 eV on its k-mesh, though a mesh can miss the band edges. The cell is clamped, as above its acoustic resonances, so the part that a piezoelectric strain adds is left out.", "The product n³r is largest for about the same light and field as r.", "The ratio of n³r to the clamped permittivity along the field is largest for about the same light and field as r."]}, "run_times": {"this_property": ["r²SCAN DFPT Raman tensors and χ⁽²⁾ with their ground state (8 atoms, 4×4×4 k-mesh, 7×7×7 k-mesh for the density and further k-points of its own for the field's response): 5.6 min on 16 vCPUs (AMD EPYC).", "r²SCAN DFPT Γ-point phonons, permittivity and Born charges with their ground state (8 atoms, 75 k-points, 7×7×7 k-mesh for the density and further k-points of its own for the field's response): 45 s on 16 vCPUs (AMD EPYC).", "Together these used 1.7 vCPU-hours."]}}